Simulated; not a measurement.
{"formula": "CaZnBi", "space_group": "C2/m", "property": "band gap", "method": {"name": "HSE06, without phonons or spin–orbit coupling, but for the values that name the coupling", "program": "dft", "known_error": "In our tests on 27 semiconductors to which it gave under 1 eV, HSE06 missed the measured gap by 0.2 eV on average."}, "notes": ["HSE06's band edges were sought on its k-mesh, at points where the ground state's bands lie at or near their edges, and where its own levels pointed to a narrower gap. So a place that symmetry doesn't fix is usually taken from those bands, and is only rough.", "The change that spin–orbit coupling makes to the gap is from HSE06 made self-consistent with it.", "In our tests on 16 gaps under 4 eV, HSE06 with the coupling was 0.2 eV narrower than measured on average, and it can be 1 eV narrower in an ionic crystal.", "Coordinates of k are in the reciprocal axes of the conventional cell."], "caution": "Some of these results are doubtful; see the notes after them.", "structure": {"cell": {"a": 10.788, "b": 4.613, "c": 6.736, "beta": 99.04}, "sites": [["Ca", "4i", 0.1196, 0, 0.2488], ["Zn", "4i", 0.3993, 0, 0.0687], ["Bi", "4i", 0.172, 0, 0.737]], "relaxed_in": "r²SCAN+rVV10", "starting_structure": "a calculated one from the Alexandria database"}, "values": {"band_gap_eV": 0.12, "gap_type": "indirect", "valence_top_at": "near k = (0.79, 0.03, −0.03)", "conduction_bottom_at": "zone-boundary point k = (0, 0, 0.5)", "least_direct_gap_eV": 0.56, "least_direct_gap_at": "near k = (0.66, 0, −0.08)", "band_gap_with_spin_orbit_eV": 0.0}, "ground_state": {"method": "r²SCAN+rVV10", "program": "dft", "energy_above_hull_meV_per_atom": 90, "band_gap_eV": 0.0, "band_gap_with_spin_orbit_eV": 0.0, "magnetic_order": "none"}, "notes_on_the_results": {"notes": ["With the coupling, any gap is under 0.05 eV.", "The remaining notes are on the crystal's structure and ground state.", "The ground state's bands, in r²SCAN+rVV10, touch or overlap only slightly, and that functional can close a real gap.", "Spin–orbit coupling takes the ground state's density of states at the Fermi level from 0.03 to 0.05 per eV per atom."]}, "run_times": {"this_property": ["HSE06 single point with band energies, 10 runs (6 atoms): from 13 s (72 k-points, bands at 7 k-points) to 20 s (100 k-points, bands at 10 k-points) on 16 vCPUs (AMD EPYC), summing to 2.8 min.", "HSE06+SOC single point with band energies (6 atoms, 72 k-points, bands at 3 k-points): 1.9 min on 16 vCPUs (AMD EPYC).", "Together these used 75 vCPU-minutes."]}}